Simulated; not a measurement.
{"formula": "VCo2Zn", "space_group": "Fm-3m", "property": "optical response and colour of a metal", "method": {"name": "r²SCAN", "program": "dft", "known_error": "In our tests on 21 metals, its reflectance near 633 nm missed the measured one by 4 percentage points in the median, but by 19 to 28 in copper, TiN and AuAl₂, and in an earlier test by 38 in VN."}, "notes": ["The spectrum is that of independent particles, without local fields or spin–orbit coupling. The free electrons' damping isn't calculated, but taken as 0.1 eV. The transitions between bands are smeared by 0.1 eV, and their lifetimes, which would smooth peaks and dips, are left out.", "A reflectance is a flat surface's at normal incidence, and the colour is that of its mirror reflection in daylight. They and ε are means over polarisations. The film is free-standing and has that mean ε, and the sunlight is AM1.5G. The sphere is far smaller than the wavelength, and a value for a range is a mean over photon energy.", "These are the figures of the magnetic order that is given, and can change much with that order. The plasma energy and colour can be far off if the moments are false. Its magnetic order, with its orbitals, has less symmetry than the structure, and so adds to any difference between polarisations. Domains, or warmth, would average that part out.", "The lowest plasmon is taken as the first energy at which ε₁ rises through zero with an ε₂ under 2, or under 5 if that zero is sharp. The strongest peak of energy loss can lie far higher. Over 8 eV ε₁ often grazes zero, so the plasmon can be many eV wide, and another zero could have counted. Its energy hasn't been tested against measurement.", "The remaining notes are on the crystal's structure and ground state.", "r²SCAN can give a metal moments that are too large, or that the real one lacks, and can choose the wrong order."], "caution": "The crystal's structure or ground state is in some doubt; see the notes after the results.", "structure": {"cell": {"a": 5.713}, "sites": [["V", "4a", 0, 0, 0], ["Co", "8c", 0.25, 0.25, 0.25], ["Zn", "4b", 0.5, 0.5, 0.5]], "relaxed_in": "r²SCAN", "starting_structure": "a calculated one from the Materials Project"}, "values": {"unscreened_plasma_energy_of_free_electrons_eV": 3.44, "polarisation_of_plasmon_and_onset": "in the direction in which the crystal conducts best", "lowest_plasmon_eV": 15.94, "interband_onset_eV": null, "reflectance_percent": {"450 nm": 67, "550 nm": 60, "633 nm": 57, "650 nm": 57}, "permittivity_at_633_nm": {"ε1": 15, "ε2": 32}, "interband_ε2": {"0.5 eV": 17, "0.75 eV": 18, "1 eV": 30, "1.25 eV": 32, "1.5 eV": 31, "2 eV": 32, "3 eV": 22, "5 eV": 7.0}, "colour_CIELAB": {"L*": 82, "a*": -1, "b*": -6, "C*": 6}, "sunlight_absorbed_by_an_opaque_piece_percent": 41, "daylight_through_a_10_nm_film_percent": 10, "width_of_hyperbolic_range_eV": null, "absorption_of_a_small_sphere_in_water_um2_per_um3": {"400 to 700 nm": 7.3, "700 to 1350 nm": 3.1}, "mean_interband_ε2_from_800_to_2500_nm": 26}, "ground_state": {"method": "r²SCAN", "program": "dft", "energy_above_hull_meV_per_atom": 0, "magnetic_order": "antiferromagnetic"}, "notes_on_the_results": {"notes": ["The free electrons' plasma energy is 3.44 eV (4.1 along a, 4.1 along b and 1.3 along c). The plasmon is given for light polarised in the direction in which the crystal conducts best. That polarisation's ε₁ first rises through zero at 0.65 eV, but with an ε₂ of 23 that is too damped to count as a plasmon. The lowest zero that is sharp, or has little loss, is the plasmon at 15.94 eV.", "Up to 8 eV, the mean ε₂ of the transitions between bands has a local peak of 41 at 2.4 eV. For light polarised in the direction in which the crystal conducts best, the ε₂ of the transitions between bands is already over 1 at 0.3 eV, the lowest energy that is looked at, so no onset is given. A clear window, in which it stays under 1 just above the plasmon, is looked for only where the plasmon lies under 5 eV.", "At 633 nm, depending on the polarisation, the reflectance runs from 56 to 59%, a contrast of 2 points by the unrounded values.", "The absorption of a small sphere of it in water has no strong, clear peak between 0.5 and 5 eV, but rises to 76 μm² per μm³ by 5 eV. The sphere's plasmon needs ε₁ near −3.5 and a small ε₂.", "From 0.3 eV, the lowest energy that is looked at, to 0.46 eV the crystal is hyperbolic: ε₁ is negative for one polarisation and positive for another, and in both larger in size than ε₂. The loss matters least at 0.34 eV, where ε is −90 + 61i along a and 31 + 21i along c. Its upper end is set by the negative ε₁, and just beyond it ε is −35 + 35i along a.", "The order of its spins splits polarisations that the structure makes alike, so its contrast between polarisations and any hyperbolic range may owe something to that order, and aren't given as values.", "The remaining notes are on the crystal's structure and ground state.", "In its magnetic order, a distortion strains the crystal by up to 2.8%, which is averaged out in the structure that is given."]}, "run_times": {"this_property": ["r²SCAN single point with independent-particle optics (8 atoms, 864 k-points, 121 bands, k·p interpolation between the k-points, spin-polarised): 4.1 min on 4 vCPUs (AMD EPYC)."]}}